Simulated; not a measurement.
{"formula": "GaNb4Se8", "space_group": "F-43m", "property": "electron–phonon coupling and superconductivity", "method": {"name": "An attempt at harmonic phonons and their coupling to the electrons by linear response in r²SCAN, without spin–orbit coupling", "program": "dft", "known_error": "In our tests, several metals that have been made had an imaginary phonon in PBEsol, and of the 48 that didn't, three had one in r²SCAN."}, "notes": ["The run wasn't on the structure given, but on the one to which it relaxes again in r²SCAN without moments."], "caution": "The crystal's structure or ground state is in some doubt; see the notes after the results.", "structure": {"cell": {"a": 10.492}, "sites": [["Ga", "4a", 0, 0, 0], ["Nb", "16e", 0.3973, 0.3973, 0.3973], ["Se", "16e", 0.134, 0.134, 0.134], ["Se", "16e", 0.6343, 0.6343, 0.6343]], "relaxed_in": "r²SCAN", "starting_structure": "a measured one from the Crystallography Open Database"}, "values": {"electron_phonon_coupling_lambda": null, "superconducting_temperature_K": null}, "ground_state": {"method": "r²SCAN", "program": "dft", "energy_above_hull_meV_per_atom": 10, "magnetic_order": "ferromagnetic", "kind_of_order_is_decided_in_this_method": false}, "notes_on_the_results": {"notes": ["No value is given. The ground state has moments, which a run in PBEsol didn't keep, and this calculation is of the crystal without them.", "In r²SCAN it has an imaginary harmonic phonon, of 11.6i meV at q = (1, 0, 0) in the reciprocal axes of the cell that is given. The crystal may distort, or be held by its atoms' own motion, or the functional may be wrong. Over the two modes of that frequency, Nb has 59% of the atoms' mean square displacement and Se 41%. Of the mean square motion between Nb and its nearest neighbours (Se), 2% is along the bonds and the rest across them.", "The remaining notes are on the crystal's structure and ground state.", "The magnetic order is undecided, since the lowest states are too close to rank with confidence. DFT often gives a metal weak moments that the real one lacks, so this one's may not be real."]}, "run_times": {"this_property": ["r²SCAN single point, 2 runs (13 atoms): 10 s (3×3×3 k-mesh) and 31 s (7×7×7 k-mesh) on 4 vCPUs (Intel Xeon).", "r²SCAN relaxation (13 atoms, 5×5×5 k-mesh, 3 steps): 20 s on 4 vCPUs (Intel Xeon).", "r²SCAN DFPT electron–phonon coupling with its ground state, Boltzmann resistivity and Eliashberg equations, stopped early after an imaginary phonon (13 atoms, 4×4×4 k-mesh, 2×2×2 q-mesh): 2.2 min on 60 vCPUs (Intel Xeon).", "Together these used 2.3 vCPU-hours."]}}